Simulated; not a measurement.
{"formula": "MgCdSi2P4", "space_group": "I-4", "property": "point defect", "of": {"defect": "P vacancy"}, "method": {"name": "r²SCAN supercell at one k-point, searched from several starting structures in PBEsol, corrected for its size, and set against HSE06's band edges", "program": "VASP 6.6.1, with our DFT code for the band edges and the permittivity, and pydefect 0.10.1 for the correction", "known_error": "Seven anion vacancies' levels were 0.6 eV from measured ones on average; formation energies were 0.5 eV off for Schottky and Frenkel pairs, nearly all in halides, and a like calculation of neutral oxygen vacancies was 0.8 eV off."}, "notes": ["Charges from +3 to −3 were calculated, in a supercell of 48 atoms whose images lie 10.4 Å apart. There, at one mean-value k-point, away from Γ, VASP relaxed 19 defect structures with PBEsol, and then, with r²SCAN, the best at each charge that the defect held. A relaxation stops, often at its first step in the second functional, once it is predicted to gain under 4 meV more in the first or 8 meV in the second, and that gain is counted. One that runs out of steps may have up to 50 meV left. The size correction (after Kumagai and Oba) uses a static permittivity of 10.9 to 11.1 by axis.", "The remaining notes are on the crystal's structure and ground state.", "The gap in r²SCAN is typically 20 to 30% too narrow, by our tests."], "caution": "Some of these results are doubtful; see the notes after them.", "structure": {"cell": {"a": 5.702, "c": 10.355}, "sites": [["Mg", "2a", 0, 0, 0], ["Cd", "2c", 0, 0.5, 0.25], ["Si", "2b", 0, 0, 0.5], ["Si", "2d", 0, 0.5, 0.75], ["P", "8g", 0.2056, 0.253, 0.6231]], "relaxed_in": "r²SCAN", "starting_structure": "a calculated one from the Open Quantum Materials Database"}, "values": {"host_band_gap_eV": 2.11, "stable_charges": [3, 2, 1, 0, -1], "transition_levels": [{"charges": "+3/+2", "above_valence_band_eV": 0.29, "below_conduction_band_eV": 1.82}, {"charges": "+2/+1", "above_valence_band_eV": 0.34, "below_conduction_band_eV": 1.77}, {"charges": "+1/0", "above_valence_band_eV": 1.02, "below_conduction_band_eV": 1.09}, {"charges": "0/-1", "above_valence_band_eV": 1.45, "below_conduction_band_eV": 0.67}], "formation_energy_with_fermi_level_at_valence_band_top_eV": {"+3": 0.94, "+2": 1.24, "+1": 1.58, "0": 2.6, "-1": 4.05, "-2": 6.44, "-3": 9.22}, "formation_energy_with_fermi_level_in_mid_gap_eV": 2.6, "growth_for_these_energies": {"favours_the_defect": "most", "chemical_potentials_from_elements_at_0_K_eV": {"P": -0.56}, "in_equilibrium_with": ["elemental Si", "solid CdSiP₂ from the Materials Project", "solid Mg₃P₂ from the Materials Project"]}, "opposite_growth": {"chemical_potentials_from_elements_at_0_K_eV": {"P": -0.09}, "in_equilibrium_with": ["solid CdSiP₂ from the Materials Project", "solid MgP₄ from the Materials Project", "solid SiP₂ from the Materials Project"], "adds_to_formation_energy_eV": 0.48}, "unpaired_electrons": {"+3": 0, "+2": 1, "+1": 0, "0": 1, "-1": 0}, "capture_of_a_carrier": {"charge_before": 1, "captures": "electron", "zero_phonon_line_eV": 1.09, "relaxation_energy_eV": 0.31, "mean_phonon_energy_meV": 31, "huang_rhys_factor": 10.0, "classical_barrier_to_nonradiative_capture_eV": 0.48, "emission_peak_if_radiative_eV": 0.78, "emission_width_at_300_K_eV": 0.32}}, "ground_state": {"method": "r²SCAN", "program": "our DFT code", "energy_above_hull_meV_per_atom": 0, "magnetic_order": "none"}, "notes_on_the_results": {"notes": ["Aligned by the mean electrostatic potential, HSE06's valence-band top lies 0.30 eV below r²SCAN's, and its conduction-band bottom 0.08 eV above r²SCAN's, whose gap is 1.73 eV with the supercell's settings. Unless it is said below, a deep level stays put while those edges move, so its depth changes by that edge's shift.", "At a charge of +3, its 2 nearest Si (at first 2.25 Å away) move about 0.6 Å outwards, its nearest Mg (at first 2.54 Å away) moves about 0.35 Å outwards, and its nearest Cd (at first 2.57 Å away) moves about 0.4 Å outwards. At a charge of +2, with one unpaired electron and 41% of the atoms' spin on one Si, its 2 nearest Si (at first 2.25 Å away) move by 0.1 to 0.5 Å outwards, its nearest Mg (at first 2.54 Å away) moves about 0.15 Å outwards, and its nearest Cd (at first 2.57 Å away) moves about 0.35 Å outwards. At a charge of +1, its 2 nearest Si (at first 2.25 Å away) move by up to 0.2 Å outwards and 0.1 Å inwards, its nearest Mg (at first 2.54 Å away) moves about 0.1 Å inwards, and its nearest Cd (at first 2.57 Å away) moves about 0.1 Å outwards. At a charge of 0, with one unpaired electron and 51% of the atoms' spin on two Si, its 2 nearest Si (at first 2.25 Å away) move about 0.1 Å inwards, its nearest Mg (at first 2.54 Å away) moves about 0.45 Å inwards, and its nearest Cd (at first 2.57 Å away) moves about 0.15 Å outwards. At a charge of −1, its 2 nearest Si (at first 2.25 Å away) move about 0.15 Å inwards, its nearest Mg (at first 2.54 Å away) moves about 0.75 Å inwards, and its nearest Cd (at first 2.57 Å away) moves by under 0.05 Å on average.", "At a charge of +1 the defect can capture an electron from the conduction-band bottom, which frees 1.09 eV. The atoms then move, by 3.6 amu^½ Å in mass-weighted distance, and give 0.31 eV to phonons, so the emission peaks at 0.78 eV. Of that relaxation, 0.04 eV is the correction for the cell's size, mostly for the ions' polarisation beyond it. The motion and its forces are only those within the cell. By the forces that set off that motion, the phonons' mean energy is 31 meV, and so the Huang–Rhys factor is 10.0. That makes the band 0.23 eV wide at half its height in the cold, and 0.32 eV at 300 K. The two states' parabolas cross 0.48 eV up, which is the classical barrier to capture without light. Any error in HSE06's gap passes into these energies. Stiff modes rule the phonons' mean energy, so the Huang–Rhys factor is a lower bound. In our tests in GaN, this method's emission peaks were 0.15 to 0.9 eV too low.", "That near the valence-band top, and at so high a charge, (+3/+2) may not lie in the gap at all, given the error of the correction for the cell's size.", "The size correction reaches 1.9 eV, so the energy at a charge of −3 is less sure. The level (+3/+2) lies inside r²SCAN's own valence band, and would leave the gap if it moved with that edge to HSE06's. The charge +2 is stable by only 0.03 eV, which is within this method's error, so it may not be stable at all."]}, "run_times": {"this_property": ["Our DFT code, r²SCAN single point (8 atoms, 4×4×4 k-mesh): 4 s on 4 vCPUs (AMD EPYC 9R05).", "Our DFT code, HSE06 single point with band energies (8 atoms, 4×4×4 k-mesh, bands at 2 k-points): 31 s on 16 vCPUs (AMD EPYC).", "Our DFT code, r²SCAN single point with band energies (8 atoms, 5×5×5 k-mesh, bands at 4 k-points): 8 s on 4 vCPUs (Intel Xeon 6975P-C).", "Our DFT code, r²SCAN DFPT Γ-point phonons, permittivity and Born charges with their ground state (8 atoms, 5×5×5 k-mesh, further k-points of its own for the field's response): 2.2 min on 4 vCPUs (Intel Xeon Platinum 8488C).", "pydefect, finite-size charge corrections, 23 runs: 2 to 3 s each on 4 vCPUs, summing to 49 s.", "Its runs, timed or not, include those on the perfect crystal, and any on an element, but not those behind its hull of competing phases."]}}